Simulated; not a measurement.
{"material": "amorphous SiO₂/largely crystalline HfO₂ with an oxide layer of 50% Li and 50% P", "family": "dipole layers between amorphous silica and largely crystalline hafnia", "design": {"dopant": "Li", "codopant": "P", "share": 50}, "added_cations_1e14_per_cm2": {"Li": 3.63, "P": 3.63}, "method": "Learned potentials made this structure. NEP89 quenched the two films, and PET-MAD relaxed them, and then, with every mass set to 25 u, melted the middle of the stack at 5000 K, held it at 3200 K for 4.5 ps, cooled it to 1400 K in 9 ps and then to 100 K, and relaxed it. r²SCAN at 500 eV (PAW, Γ point, dipole correction) then relaxed it for up to 12 steps, towards 0.12 eV/Å. Atoms tagged 0 stayed where the potentials put them, and those tagged 2 moved as one body. The undoped stacks' and crystalline oxides' values were calculated beforehand in the DFT code, with the same PAW files. A threshold shift is the vacuum step of a blank, which is the same stack with a layer of HfO₂, less this stack's. In trials with P alone, no chain of bonds joined the silica to the hafnia in 3 of 16 cells. The shift of such a cell is that of two separate faces with the oxide between them, and not of a bonded gate stack.", "check_against_measurements": "This method missed its check: for six elements, differences between mean shifts were 0.32 V off, where 0.25 was allowed and predicting no change gives 0.44. That supports a large change's direction, and not its size. The other quantities are unchecked. No measured shift was compared for Li. No measured shift was compared for P.", "limits": "There is no silicon channel, gate metal or fixed charge, and the layer was put at the interface by hand. The potentials have no explicit long-range electrostatics. PET-MAD's energies favour large dipoles more than r²SCAN's do, so it probably exaggerates differences between layers. The slab's free faces can set its gap. The melt's height is fixed by an assumed volume for each oxide, which the added thickness mostly repeats.", "note": "This is one small glass. Its step scatters from glass to glass by 0.6 to 1.2 V, depending on the layer, so only the mean of many is a prediction. A state's shares are as the DFT code divides it among the atoms, and another division would give other shares.", "zero_of_the_shifts": "The blank only adds HfO₂ to HfO₂, which should shift nothing, yet its vacuum step lies 0.26 ± 0.05 V from that of the stack with no layer, for an unknown cause. So the zero of these shifts is unsure by about that much, and those from the blank were mostly more negative than the measured ones.", "threshold_shift_of_all_cells_V": {"mean": -0.717, "standard_error": 0.1, "cells": 127, "mean_from_the_stack_with_no_layer": -0.445}, "r2SCAN": {"vacuum_step_hafnia_less_silica_eV": -2.68, "slab_gap_eV": 3.264, "highest_filled_state_shares": {"O": 0.93, "Si": 0.03, "Hf": 0.0, "Li": 0.03, "P": 0.01}, "lowest_empty_state_shares": {"O": 0.4, "Si": 0.0, "Hf": 0.6, "Li": 0.0, "P": 0.0}, "threshold_shift_V": 0.904, "largest_force_left_eV_per_angstrom": 0.112, "dopants": {"Li": {"effective_coordination_number": 3.02, "oxygen_bond_angstrom": 1.92, "share_of_its_oxygens_on_Si": 0.7, "share_of_its_oxygens_on_Hf": 0.6}, "P": {"effective_coordination_number": 3.96, "oxygen_bond_angstrom": 1.538, "share_of_its_oxygens_on_Si": 0.12, "share_of_its_oxygens_on_Hf": 0.69}}, "Si_O_Si_bridges": 40, "oxygens_on_one_Si": 16, "O_O_bonds": 0}, "structure_from_the_learned_potentials": {"cell_angstrom": [10.5, 10.5, 29.0], "elements": "O O Si O Si Si Si O O O O Si O O O O O O O Si O Si O Si O Si Si O O Si O Si O O O O O Si O O Si O Si Si O O Si O O O O Si Si O O O Si O Si O O O O O O O O Si O Si Si O O O O O Hf O O Hf Hf Hf O O Hf O O O O O Hf O O Hf Hf Hf Hf O O O O O Hf O Hf O O O Hf O O O O O O O Hf Hf Hf Hf Hf O Hf Hf O O O O O O Hf O O Hf O O O Hf O O Hf O O O O O O O Li Li O O O P P O O O O P Li P O Li", "tags": "10101110010010010110101010010010010000111011101000000100111001110110001011212111111121122221121212111121122121122222111111212111111121111221111111111111111111111111", "positions_angstrom": [[3.42, 1.334, 9.851], [4.858, 1.587, 7.476], [4.916, 6.778, 9.375], [4.294, 5.002, 6.555], [8.178, 4.173, 16.123], [3.699, 2.045, 11.289], [0.006, 4.464, 11.052], [9.667, 4.363, 5.959], [8.791, 8.791, 8.102], [0.155, 7.103, 12.409], [9.619, 6.216, 7.622], [8.195, 3.984, 6.58], [4.033, 5.717, 10.217], [8.882, 0.385, 5.008], [7.023, 5.058, 6.224], [9.299, 5.608, 10.913], [2.601, 3.229, 5.743], [3.199, 1.077, 12.488], [7.56, 2.443, 10.463], [2.325, 1.642, 5.844], [10.089, 3.294, 10.008], [7.65, 1.052, 5.854], [1.932, 9.535, 13.584], [9.894, 7.629, 8.359], [4.06, 9.235, 11.754], [5.708, 5.776, 6.812], [1.197, 8.036, 6.083], [0.127, 3.986, 12.537], [0.794, 8.129, 7.68], [0.125, 5.529, 6.529], [5.675, 7.859, 10.325], [8.999, 10.402, 8.108], [2.305, 1.253, 7.447], [1.381, 5.199, 10.496], [0.942, 1.291, 5.101], [7.701, 0.554, 7.406], [5.988, 5.991, 8.399], [3.509, 1.893, 8.354], [6.364, 10.447, 10.875], [8.224, 5.675, 15.498], [2.861, 5.061, 11.122], [0.524, 9.231, 5.23], [5.686, 9.05, 11.437], [3.355, 10.031, 12.958], [10.317, 7.253, 16.006], [8.339, 3.732, 8.177], [1.432, 7.079, 16.283], [3.242, 3.494, 8.363], [4.696, 9.592, 6.92], [5.389, 7.23, 6.15], [7.774, 2.646, 5.801], [4.857, 0.524, 6.219], [4.173, 8.086, 6.827], [3.077, 4.015, 15.564], [3.883, 7.493, 8.321], [3.593, 0.827, 5.235], [8.77, 2.608, 9.398], [4.154, 9.854, 14.41], [8.674, 7.172, 15.96], [1.544, 5.079, 7.189], [6.196, 0.616, 5.32], [9.279, 1.336, 17.021], [3.022, 3.476, 11.409], [8.426, 7.92, 11.521], [0.556, 6.672, 5.462], [9.188, 0.99, 9.302], [0.633, 3.691, 15.139], [10.387, 0.167, 5.588], [2.803, 8.039, 5.967], [2.924, 4.26, 6.958], [6.651, 1.484, 11.401], [10.269, 0.291, 7.198], [7.462, 2.933, 19.385], [8.446, 1.09, 21.117], [6.121, 4.494, 22.168], [5.168, 2.716, 20.542], [1.846, 6.241, 23.145], [5.037, 6.206, 20.697], [2.186, 1.692, 15.335], [1.36, 6.311, 19.469], [5.61, 7.211, 18.379], [6.483, 2.509, 14.559], [6.182, 0.908, 18.189], [8.61, 7.985, 21.207], [9.531, 0.992, 22.923], [5.387, 5.394, 17.838], [0.11, 10.18, 15.594], [6.119, 0.994, 22.176], [8.317, 2.742, 23.27], [3.176, 7.992, 23.107], [7.009, 6.247, 21.55], [5.685, 8.431, 16.89], [2.109, 6.554, 14.923], [1.846, 9.738, 23.149], [4.15, 8.005, 21.331], [7.009, 2.743, 21.551], [1.848, 2.661, 19.227], [8.315, 6.236, 23.266], [6.727, 3.512, 16.598], [5.838, 0.851, 15.717], [9.527, 9.741, 18.0], [0.858, 8.334, 19.386], [9.533, 4.493, 22.91], [3.923, 10.41, 17.136], [5.492, 3.523, 18.372], [3.172, 0.99, 23.096], [0.094, 2.734, 22.207], [1.748, 6.154, 17.572], [7.009, 9.744, 21.554], [8.494, 4.525, 21.139], [2.592, 6.268, 21.208], [8.314, 9.738, 23.276], [0.094, 6.24, 22.21], [0.093, 9.738, 22.218], [6.118, 7.994, 22.177], [0.806, 4.487, 23.983], [4.083, 4.455, 21.24], [4.084, 0.941, 21.27], [2.276, 10.208, 15.521], [9.432, 4.096, 19.318], [3.896, 5.344, 14.302], [8.351, 3.202, 14.816], [9.531, 7.992, 22.919], [8.981, 8.028, 19.145], [3.174, 4.494, 23.095], [3.749, 7.983, 19.176], [2.956, 0.916, 19.491], [2.666, 9.62, 21.227], [8.124, 7.423, 17.455], [5.301, 3.92, 13.996], [5.844, 8.564, 14.899], [5.104, 9.74, 20.711], [0.806, 0.992, 23.992], [8.342, 1.028, 18.941], [7.11, 1.489, 12.962], [10.167, 2.173, 19.337], [3.531, 4.042, 19.264], [1.845, 2.739, 23.143], [0.805, 7.987, 23.99], [7.689, 9.714, 19.626], [2.423, 9.509, 18.831], [5.054, 6.837, 14.71], [0.897, 4.35, 19.877], [2.668, 2.716, 21.306], [5.264, 2.297, 11.392], [9.13, 4.182, 17.407], [9.861, 6.192, 19.302], [1.187, 0.373, 17.638], [9.966, 2.944, 13.839], [0.558, 5.233, 13.839], [10.302, 7.608, 9.927], [7.914, 8.217, 14.977], [4.425, 2.303, 17.221], [9.642, 7.102, 11.285], [1.849, 3.144, 15.812], [1.647, 3.068, 17.336], [6.31, 8.804, 12.901], [2.091, 8.555, 16.75], [7.177, 6.887, 19.62], [5.106, 0.913, 17.081], [8.205, 8.641, 13.136], [10.265, 0.167, 16.987], [3.004, 5.77, 12.582], [1.743, 7.534, 13.181]]}, "structure_after_r2SCAN": {"cell_angstrom": [10.5, 10.5, 29.0], "elements": "O O Si O Si Si Si O O O O Si O O O O O O O Si O Si O Si O Si Si O O Si O Si O O O O O Si O O Si O Si Si O O Si O O O O Si Si O O O Si O Si O O O O O O O O Si O Si Si O O O O O Hf O O Hf Hf Hf O O Hf O O O O O Hf O O Hf Hf Hf Hf O O O O O Hf O Hf O O O Hf O O O O O O O Hf Hf Hf Hf Hf O Hf Hf O O O O O O Hf O O Hf O O O Hf O O Hf O O O O O O O Li Li O O O P P O O O O P Li P O Li", "tags": "10101110010010010110101010010010010000111011101000000100111001110110001011212111111121122221121212111121122121122222111111212111111121111221111111111111111111111111", "positions_angstrom": [[3.427, 1.345, 9.856], [4.858, 1.587, 7.476], [4.918, 6.79, 9.365], [4.294, 5.002, 6.555], [8.088, 4.37, 16.074], [3.695, 2.123, 11.257], [0.015, 4.458, 10.972], [9.667, 4.363, 5.959], [8.791, 8.791, 8.102], [0.07, 7.06, 12.41], [9.619, 6.216, 7.622], [8.195, 3.984, 6.58], [4.042, 5.737, 10.218], [8.882, 0.385, 5.008], [7.023, 5.058, 6.224], [9.279, 5.575, 10.844], [2.601, 3.229, 5.743], [3.233, 1.177, 12.485], [7.58, 2.475, 10.46], [2.325, 1.642, 5.844], [10.121, 3.27, 9.952], [7.65, 1.052, 5.854], [1.858, 9.686, 13.533], [9.894, 7.629, 8.359], [3.976, 9.288, 11.718], [5.708, 5.776, 6.812], [1.197, 8.036, 6.083], [0.146, 4.012, 12.466], [0.794, 8.129, 7.68], [0.125, 5.529, 6.529], [5.635, 7.916, 10.302], [8.999, 10.402, 8.108], [2.305, 1.253, 7.447], [1.362, 5.23, 10.401], [0.942, 1.291, 5.101], [7.701, 0.554, 7.406], [5.988, 5.991, 8.399], [3.509, 1.893, 8.354], [6.271, 10.534, 10.839], [8.099, 5.884, 15.489], [2.825, 5.106, 11.071], [0.524, 9.231, 5.23], [5.605, 9.126, 11.385], [3.302, 10.122, 12.913], [10.242, 7.448, 15.965], [8.339, 3.732, 8.177], [1.363, 7.272, 16.206], [3.242, 3.494, 8.363], [4.696, 9.592, 6.92], [5.389, 7.23, 6.15], [7.774, 2.646, 5.801], [4.857, 0.524, 6.219], [4.173, 8.086, 6.827], [3.041, 4.224, 15.574], [3.883, 7.493, 8.321], [3.593, 0.827, 5.235], [8.777, 2.604, 9.376], [4.085, 9.95, 14.375], [8.6, 7.371, 15.924], [1.544, 5.079, 7.189], [6.196, 0.616, 5.32], [9.236, 1.55, 16.98], [2.976, 3.528, 11.377], [8.335, 7.829, 11.505], [0.556, 6.672, 5.462], [9.178, 0.981, 9.311], [0.608, 3.899, 15.08], [10.387, 0.167, 5.588], [2.803, 8.039, 5.967], [2.924, 4.26, 6.958], [6.61, 1.558, 11.371], [10.269, 0.291, 7.198], [7.423, 3.138, 19.347], [8.418, 1.309, 21.079], [6.091, 4.716, 22.123], [5.132, 2.934, 20.502], [1.816, 6.462, 23.1], [5.009, 6.433, 20.664], [2.157, 1.895, 15.295], [1.34, 6.52, 19.401], [5.598, 7.418, 18.344], [6.428, 2.684, 14.477], [6.121, 1.118, 18.117], [8.594, 8.217, 21.16], [9.501, 1.213, 22.878], [5.397, 5.583, 17.871], [0.051, 10.402, 15.541], [6.09, 1.215, 22.13], [8.287, 2.963, 23.225], [3.146, 8.214, 23.062], [6.979, 6.468, 21.505], [5.596, 8.583, 16.822], [2.048, 6.748, 14.854], [1.816, 9.959, 23.104], [4.119, 8.229, 21.29], [6.98, 2.964, 21.506], [1.8, 2.868, 19.184], [8.285, 6.457, 23.22], [6.65, 3.684, 16.551], [5.715, 1.078, 15.648], [9.481, 9.948, 17.942], [0.836, 8.539, 19.338], [9.503, 4.714, 22.865], [3.858, 10.593, 17.088], [5.456, 3.691, 18.323], [3.142, 1.211, 23.051], [0.065, 2.955, 22.162], [1.684, 6.356, 17.505], [6.98, 9.965, 21.508], [8.466, 4.742, 21.09], [2.558, 6.483, 21.164], [8.285, 9.959, 23.231], [0.064, 6.461, 22.164], [0.064, 9.959, 22.173], [6.089, 8.215, 22.132], [0.776, 4.708, 23.938], [4.042, 4.683, 21.189], [4.044, 1.164, 21.224], [2.216, 10.4, 15.452], [9.394, 4.324, 19.259], [3.825, 5.49, 14.23], [8.28, 3.418, 14.758], [9.502, 8.214, 22.874], [8.961, 8.24, 19.095], [3.144, 4.715, 23.05], [3.718, 8.199, 19.133], [2.918, 1.121, 19.446], [2.634, 9.846, 21.198], [8.059, 7.646, 17.426], [5.215, 4.057, 13.917], [5.774, 8.691, 14.834], [5.072, 9.962, 20.673], [0.776, 1.214, 23.947], [8.311, 1.244, 18.884], [7.039, 1.571, 12.942], [10.126, 2.39, 19.305], [3.481, 4.262, 19.231], [1.815, 2.96, 23.098], [0.775, 8.208, 23.945], [7.654, 9.939, 19.58], [2.393, 9.721, 18.76], [4.999, 6.964, 14.64], [0.862, 4.567, 19.817], [2.629, 2.927, 21.266], [5.255, 2.426, 11.338], [9.054, 4.382, 17.354], [9.833, 6.407, 19.252], [1.136, 0.573, 17.594], [9.931, 3.096, 13.83], [0.548, 5.381, 13.658], [10.259, 7.618, 9.941], [7.851, 8.41, 14.934], [4.324, 2.49, 17.218], [9.579, 7.059, 11.262], [1.807, 3.345, 15.775], [1.567, 3.254, 17.295], [6.242, 8.9, 12.844], [2.013, 8.755, 16.678], [7.163, 7.113, 19.596], [5.024, 1.118, 17.027], [8.113, 8.682, 13.058], [10.218, 0.379, 16.937], [2.894, 5.845, 12.525], [1.647, 7.679, 13.114]]}, "run_times": ["melt and quench of 2 cells with the learned potential PET-MAD, 64 runs (164 atoms): 2,331 to 5,961 s each on 4 vCPUs (AMD EPYC, Intel Xeon).", "r²SCAN relaxation, 128 runs (164 atoms): 110 to 1,378 s each on 16 vCPUs (AMD EPYC, Intel Xeon).", "HSE06 single point, 4 runs (164 atoms): 411 to 694 s each on 16 vCPUs (AMD EPYC, Intel Xeon)."]}